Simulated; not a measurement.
{"formula": "Y2Ni2Ir2P3", "space_group": "I-4m2", "property": "optical response and colour of a metal", "method": {"name": "r²SCAN", "program": "dft", "known_error": "In our tests on 21 metals, its reflectance near 633 nm missed the measured one by 4 percentage points in the median, but by 19 to 28 in copper, TiN and AuAl₂, and in an earlier test by 38 in VN."}, "notes": ["The spectrum is that of independent particles, without local fields or spin–orbit coupling. The free electrons' damping isn't calculated, but taken as 0.1 eV. The transitions between bands are smeared by 0.1 eV, and their lifetimes, which would smooth peaks and dips, are left out.", "A reflectance is a flat surface's at normal incidence, and the colour is that of its mirror reflection in daylight. They and ε are means over polarisations. The film is free-standing and has that mean ε, and the sunlight is AM1.5G. The sphere is far smaller than the wavelength, and a value for a range is a mean over photon energy. The dip is the lowest clear local minimum from 390 to 750 nm, and its place is only rough.", "The lowest plasmon is taken as the first energy at which ε₁ rises through zero with an ε₂ under 2, or under 5 if that zero is sharp. The strongest peak of energy loss can lie far higher. Over 8 eV ε₁ often grazes zero, so the plasmon can be many eV wide, and another zero could have counted. Its energy hasn't been tested against measurement."], "structure": {"cell": {"a": 3.956, "c": 18.133}, "sites": [["Y", "4e", 0, 0, 0.1302], ["Ni", "4e", 0, 0, 0.3015], ["Ir", "4f", 0, 0.5, 0.4993], ["P", "2c", 0, 0.5, 0.25], ["P", "4e", 0, 0, 0.4204]], "relaxed_in": "r²SCAN", "starting_structure": "a calculated one, made by putting other elements into a structure from the Materials Project or the Crystallography Open Database and relaxing it with the learned potential PET-OMat"}, "values": {"unscreened_plasma_energy_of_free_electrons_eV": 2.74, "least_unscreened_plasma_energy_over_polarisations_eV": 1.42, "polarisation_of_plasmon_and_onset": "across c", "lowest_plasmon_eV": 19.65, "interband_onset_eV": null, "reflectance_percent": {"450 nm": 46, "550 nm": 43, "633 nm": 49, "650 nm": 50}, "permittivity_at_633_nm": {"ε1": 4.7, "ε2": 19}, "dip_in_reflectance": {"wavelength_nm": 550, "reflectance_percent": 43}, "interband_ε2": {"0.5 eV": 31, "0.75 eV": 25, "1 eV": 20, "1.25 eV": 21, "1.5 eV": 17, "2 eV": 18, "3 eV": 16, "5 eV": 8.8}, "colour_CIELAB": {"L*": 73, "a*": 2, "b*": -2, "C*": 2}, "sunlight_absorbed_by_an_opaque_piece_percent": 51, "daylight_through_a_10_nm_film_percent": 27, "width_of_hyperbolic_range_eV": 0.0, "absorption_of_a_small_sphere_in_water_um2_per_um3": {"400 to 700 nm": 13, "700 to 1350 nm": 4.8}, "mean_interband_ε2_from_800_to_2500_nm": 22}, "ground_state": {"method": "r²SCAN", "program": "dft", "energy_above_hull_meV_per_atom": 0, "magnetic_order": "none"}, "notes_on_the_results": {"notes": ["The free electrons' plasma energy is 2.74 eV (3.2 across c and 1.4 along c). The plasmon is given for light polarised across c, where the crystal conducts best. That polarisation's ε₁ first rises through zero at 0.86 eV, but with an ε₂ of 17 that is too damped to count as a plasmon. The lowest zero that is sharp, or has little loss, is the plasmon at 19.65 eV.", "Up to 8 eV, the mean ε₂ of the transitions between bands has local peaks of 33 at 0.6 eV and 22 at 1.8 eV. For light polarised across c, the ε₂ of the transitions between bands is already over 1 at 0.3 eV, the lowest energy that is looked at, so no onset is given. A clear window, in which it stays under 1 just above the plasmon, is looked for only where the plasmon lies under 5 eV.", "At 633 nm, depending on the polarisation, it reflects 47% across c and 54% along c, a contrast of 7 points.", "The absorption of a small sphere of it in water has no strong, clear peak between 0.5 and 5 eV, but rises to 46 μm² per μm³ by 5 eV. The sphere's plasmon needs ε₁ near −3.5 and a small ε₂.", "From 6.47 eV to 7.10 eV, ε₁ is negative for one polarisation and positive for another, and that is the widest of several such stretches. But to count as hyperbolic it has to be larger in size than ε₂ in both, and no such range is 0.05 eV wide. Within that stretch it comes nearest at 6.80 eV, where ε is 0.86 + 6.7i across c and −0.69 + 7.5i along c."]}, "run_times": {"this_property": ["r²SCAN single point with independent-particle optics (9 atoms, 512 k-points, 74 empty bands): 14 min on 4 vCPUs (AMD EPYC)."]}}